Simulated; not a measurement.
{"material": "amorphous SiO₂/largely crystalline HfO₂ with an oxide layer of 50% Be and 50% P, at 3.6×10¹⁴ cations/cm²", "family": "thinner and thicker dipole layers between amorphous silica and largely crystalline hafnia", "design": {"dopant": "P", "codopant": "Be", "share": 50, "cations": 4}, "added_cations_1e14_per_cm2": {"Be": 1.81, "P": 1.81}, "method": "Learned potentials made this structure. NEP89 quenched the two films, and PET-MAD relaxed them, and then, with every mass set to 25 u, melted the middle of the stack at 5000 K, held it at 3200 K for 4.5 ps, cooled it to 1400 K in 9 ps and then to 100 K, and relaxed it. r²SCAN at 500 eV (PAW, Γ point, dipole correction) then relaxed it for up to 12 steps, towards 0.12 eV/Å. Atoms tagged 0 stayed where the potentials put them, and those tagged 2 moved as one body. The undoped stacks' and crystalline oxides' values were calculated beforehand in the DFT code, with the same PAW files. A threshold shift is the vacuum step of a blank, which is the same stack with a layer of HfO₂, less this stack's. In trials with P alone, at eight cations a cell, no chain of bonds joined the silica to the hafnia in 3 of 16 cells. The shift of such a cell is that of two separate faces with the oxide between them, and not of a bonded gate stack. The blank's layer has as many cations as this one. What HSE06 adds to the blank is taken from a blank with eight. No cell was tested for whether bonds still join the silica to the hafnia.", "check_against_measurements": "At this dose the method failed its check. With La, Al and Y, mean shifts from the blank were 0.165 V off, where predicting no shift gives 0.166, though the three came out in the measured order. From the stack with no layer, which wasn't the check's zero, they were 0.05 V off. The measured values were interpolated or scaled from other doses, and the other elements and quantities are unchecked at this one. No measured shift was compared for Be. No measured shift was compared for P.", "limits": "There is no silicon channel, gate metal or fixed charge, and the layer was put at the interface by hand. The potentials have no explicit long-range electrostatics. PET-MAD's energies favour large dipoles more than r²SCAN's do, so it probably exaggerates differences between layers. The slab's free faces can set its gap. The melt's height is fixed by an assumed volume for each oxide, which the added thickness mostly repeats.", "note": "This is one small glass. Its step scatters from glass to glass by 0.6 to 1.2 V, depending on the layer, so only the mean of many is a prediction. A state's shares are as the DFT code divides it among the atoms, and another division would give other shares.", "zero_of_the_shifts": "The blank only adds HfO₂ to HfO₂, which should shift nothing, yet its vacuum step lies 0.21 ± 0.05 V from that of the stack with no layer, for an unknown cause. So the zero of these shifts is unsure by about that much, and those from the blank were mostly more negative than the measured ones. This layer's mean shift is negative from the blank and positive from the stack with no layer, so the calculation doesn't show which way it moves a threshold.", "threshold_shift_of_all_cells_V": {"mean": -0.17, "standard_error": 0.089, "cells": 127, "mean_from_the_stack_with_no_layer": 0.041}, "r2SCAN": {"vacuum_step_hafnia_less_silica_eV": -1.58, "slab_gap_eV": 3.302, "highest_filled_state_shares": {"Si": 0.03, "O": 0.94, "Hf": 0.01, "P": 0.0, "Be": 0.02}, "lowest_empty_state_shares": {"Si": 0.0, "O": 0.39, "Hf": 0.61, "P": 0.0, "Be": 0.0}, "threshold_shift_V": 0.179, "largest_force_left_eV_per_angstrom": 0.117, "dopants": {"Be": {"effective_coordination_number": 3.35, "oxygen_bond_angstrom": 1.552, "share_of_its_oxygens_on_Si": 0.57, "share_of_its_oxygens_on_Hf": 0.57}, "P": {"effective_coordination_number": 3.93, "oxygen_bond_angstrom": 1.537, "share_of_its_oxygens_on_Si": 0.38, "share_of_its_oxygens_on_Hf": 0.5}}, "Si_O_Si_bridges": 42, "oxygens_on_one_Si": 12, "O_O_bonds": 0}, "structure_from_the_learned_potentials": {"cell_angstrom": [10.5, 10.5, 28.0], "elements": "Si O O Si Si Si Si O O Si Si O Si O O O O O O Si O O Si O O O O Si O Si O Si O O O O O O Si O O O Si O Si O Si Si O Si O Si Si O O Si O O O O O O O Si O Si O O O O O O O O O Hf Hf Hf O O O Hf O Hf O Hf O Hf Hf Hf O O O Hf O O Hf Hf O O Hf Hf O O O Hf O O Hf O O Hf O O O O O Hf Hf O O Hf O O Hf O O Hf Hf O O O O O O O O O O O Hf O O O O O O O P O P O Be Be O", "tags": "00011000001101010111011001100101111101110100111110001101111001001010101012121222221222212211211211212121112211121121212211221222211121121121112211111111111", "positions_angstrom": [[0.76, 0.581, 6.166], [4.452, 4.374, 8.332], [8.65, 3.185, 7.055], [5.349, 3.246, 11.691], [8.996, 5.62, 10.198], [4.683, 7.5, 6.866], [5.706, 1.906, 6.259], [0.191, 9.733, 6.873], [2.17, 0.05, 5.514], [8.631, 1.666, 6.466], [4.394, 8.411, 12.564], [4.029, 8.264, 10.984], [9.533, 9.768, 8.015], [1.693, 2.523, 11.525], [4.379, 6.017, 6.253], [9.655, 6.557, 13.252], [1.183, 1.844, 7.091], [1.388, 0.756, 9.862], [8.48, 4.91, 11.526], [9.152, 0.671, 12.514], [5.341, 3.475, 5.994], [5.71, 10.474, 9.933], [5.8, 5.662, 13.598], [3.704, 10.429, 7.769], [3.813, 7.754, 8.222], [3.742, 1.585, 9.746], [10.289, 6.59, 10.471], [9.352, 4.511, 7.659], [2.787, 3.875, 6.355], [3.702, 3.615, 15.515], [4.206, 8.718, 5.875], [8.473, 5.548, 13.026], [9.91, 9.786, 9.546], [7.079, 6.417, 13.022], [8.944, 0.151, 14.091], [7.736, 0.42, 11.757], [7.197, 1.58, 5.716], [5.577, 9.545, 12.488], [4.906, 4.572, 9.828], [4.659, 6.805, 13.219], [8.646, 0.603, 7.709], [6.214, 3.731, 10.352], [1.56, 3.396, 7.303], [2.054, 3.38, 8.848], [3.79, 7.207, 9.776], [0.454, 4.316, 12.614], [1.231, 7.071, 11.005], [2.23, 2.164, 10.0], [2.373, 6.467, 10.0], [7.62, 7.162, 8.014], [9.89, 1.242, 5.473], [4.726, 0.668, 8.799], [6.12, 0.257, 11.521], [3.958, 3.884, 11.008], [8.622, 8.436, 8.011], [0.595, 10.038, 10.574], [7.75, 6.573, 9.574], [5.476, 1.679, 12.008], [5.647, 4.164, 12.975], [9.582, 4.357, 9.255], [0.354, 4.46, 7.024], [1.411, 8.678, 10.788], [4.675, 0.869, 5.539], [4.265, 4.461, 6.708], [10.368, 10.277, 11.994], [3.661, 10.243, 6.144], [5.013, 6.168, 10.0], [8.454, 5.859, 7.43], [1.634, 6.648, 12.538], [5.608, 1.663, 7.876], [8.382, 4.368, 14.142], [6.298, 7.531, 7.127], [4.664, 3.978, 16.886], [6.569, 1.856, 22.525], [7.468, 9.05, 18.757], [5.131, 1.855, 20.999], [5.806, 1.981, 16.814], [10.386, 5.35, 20.995], [6.243, 0.104, 20.712], [9.014, 5.349, 22.463], [3.717, 7.11, 20.52], [10.381, 1.855, 20.996], [10.229, 3.735, 17.17], [5.128, 8.856, 21.005], [3.715, 0.108, 20.517], [7.716, 0.104, 22.097], [8.975, 3.595, 20.512], [3.338, 7.222, 18.312], [7.719, 7.103, 22.097], [7.72, 3.6, 22.095], [4.914, 7.2, 16.972], [2.443, 6.926, 16.402], [3.758, 8.86, 22.477], [1.016, 5.389, 16.731], [10.001, 8.928, 18.842], [8.969, 7.105, 20.512], [3.356, 0.084, 18.302], [8.859, 0.032, 18.403], [1.317, 8.855, 22.524], [2.267, 5.349, 18.466], [2.466, 7.105, 22.101], [8.609, 3.392, 18.29], [6.252, 3.603, 20.704], [2.228, 2.015, 18.666], [9.744, 2.18, 12.392], [3.412, 3.668, 18.52], [1.002, 3.603, 20.704], [6.575, 5.351, 22.525], [0.97, 1.9, 17.044], [5.079, 0.055, 16.93], [4.912, 5.36, 18.916], [2.468, 3.603, 22.098], [4.486, 2.258, 15.221], [2.373, 8.884, 18.532], [0.995, 7.105, 20.711], [4.842, 8.853, 18.891], [0.993, 0.106, 20.711], [8.708, 7.278, 18.471], [2.464, 0.106, 22.101], [9.01, 8.855, 22.467], [7.276, 1.47, 15.365], [6.107, 8.826, 17.315], [3.759, 1.855, 22.473], [3.724, 3.601, 20.516], [6.185, 5.541, 17.297], [6.244, 7.106, 20.713], [1.322, 5.352, 22.524], [10.38, 8.856, 20.997], [5.135, 5.352, 21.0], [0.993, 5.715, 14.797], [7.823, 5.283, 18.652], [10.09, 1.726, 18.806], [8.966, 0.106, 20.51], [7.387, 7.179, 16.959], [4.821, 2.002, 18.69], [6.57, 8.854, 22.527], [2.124, 0.401, 16.757], [7.25, 3.738, 16.695], [1.317, 1.858, 22.526], [7.509, 1.655, 18.188], [2.71, 6.754, 14.365], [10.266, 6.42, 17.776], [3.763, 5.354, 22.469], [9.009, 1.85, 22.47], [2.293, 3.482, 16.449], [9.616, 0.918, 16.401], [1.178, 2.293, 14.032], [3.571, 4.883, 14.564], [8.416, 0.487, 15.487], [7.918, 9.785, 16.329], [0.69, 2.843, 12.732], [3.23, 8.64, 13.643], [7.391, 4.295, 15.203], [0.438, 5.738, 13.304], [6.157, 5.335, 15.172]]}, "structure_after_r2SCAN": {"cell_angstrom": [10.5, 10.5, 28.0], "elements": "Si O O Si Si Si Si O O Si Si O Si O O O O O O Si O O Si O O O O Si O Si O Si O O O O O O Si O O O Si O Si O Si Si O Si O Si Si O O Si O O O O O O O Si O Si O O O O O O O O O Hf Hf Hf O O O Hf O Hf O Hf O Hf Hf Hf O O O Hf O O Hf Hf O O Hf Hf O O O Hf O O Hf O O Hf O O O O O Hf Hf O O Hf O O Hf O O Hf Hf O O O O O O O O O O O Hf O O O O O O O P O P O Be Be O", "tags": "00011000001101010111011001100101111101110100111110001101111001001010101012121222221222212211211211212121112211121121212211221222211121121121112211111111111", "positions_angstrom": [[0.76, 0.581, 6.166], [4.452, 4.374, 8.332], [8.65, 3.185, 7.055], [5.456, 3.434, 11.677], [9.03, 5.666, 10.142], [4.683, 7.5, 6.866], [5.706, 1.906, 6.259], [0.191, 9.733, 6.873], [2.17, 0.05, 5.514], [8.631, 1.666, 6.466], [4.436, 8.729, 12.395], [4.088, 8.491, 10.826], [9.533, 9.768, 8.015], [1.795, 2.606, 11.612], [4.379, 6.017, 6.253], [9.689, 6.852, 13.007], [1.183, 1.844, 7.091], [1.326, 0.907, 9.862], [8.57, 4.997, 11.506], [9.218, 0.889, 12.394], [5.341, 3.475, 5.994], [5.788, 10.569, 9.896], [5.784, 6.0, 13.433], [3.704, 10.429, 7.769], [3.813, 7.754, 8.222], [3.746, 1.57, 9.779], [10.327, 6.659, 10.305], [9.352, 4.511, 7.659], [2.787, 3.875, 6.355], [3.783, 4.194, 15.325], [4.206, 8.718, 5.875], [8.496, 5.837, 12.9], [9.875, 9.859, 9.553], [7.089, 6.666, 12.778], [8.909, 0.511, 13.969], [7.849, 0.647, 11.582], [7.197, 1.58, 5.716], [5.677, 9.78, 12.409], [4.941, 4.66, 9.797], [4.707, 7.206, 13.071], [8.646, 0.603, 7.709], [6.29, 3.889, 10.313], [1.56, 3.396, 7.303], [2.054, 3.38, 8.848], [3.824, 7.294, 9.769], [0.602, 4.534, 12.596], [1.233, 7.199, 10.871], [2.269, 2.225, 10.025], [2.419, 6.54, 9.976], [7.62, 7.162, 8.014], [9.89, 1.242, 5.473], [4.726, 0.668, 8.799], [6.231, 0.462, 11.431], [4.024, 3.95, 10.985], [8.622, 8.436, 8.011], [0.588, 10.146, 10.531], [7.746, 6.586, 9.565], [5.617, 1.871, 11.982], [5.709, 4.447, 12.899], [9.582, 4.357, 9.255], [0.354, 4.46, 7.024], [1.429, 8.798, 10.638], [4.675, 0.869, 5.539], [4.265, 4.461, 6.708], [10.425, 10.43, 11.98], [3.661, 10.243, 6.144], [5.034, 6.251, 10.004], [8.454, 5.859, 7.43], [1.658, 6.892, 12.41], [5.608, 1.663, 7.876], [8.467, 4.758, 14.108], [6.298, 7.531, 7.127], [4.664, 4.552, 16.717], [6.5, 2.481, 22.302], [7.43, 9.643, 18.568], [5.062, 2.48, 20.776], [5.812, 2.548, 16.664], [10.318, 5.975, 20.772], [6.174, 0.729, 20.489], [8.945, 5.974, 22.24], [3.648, 7.735, 20.297], [10.312, 2.479, 20.773], [10.271, 4.25, 16.929], [5.06, 9.481, 20.782], [3.646, 0.733, 20.294], [7.647, 0.728, 21.874], [8.906, 4.22, 20.289], [3.343, 7.785, 18.091], [7.65, 7.728, 21.874], [7.651, 4.225, 21.872], [4.911, 7.789, 16.738], [2.451, 7.435, 16.211], [3.689, 9.485, 22.254], [0.989, 5.929, 16.603], [9.976, 9.535, 18.621], [8.9, 7.73, 20.29], [3.278, 0.657, 18.019], [8.847, 0.656, 18.219], [1.248, 9.48, 22.301], [2.25, 5.896, 18.283], [2.397, 7.73, 21.879], [8.656, 3.946, 18.084], [6.183, 4.228, 20.481], [2.166, 2.558, 18.209], [9.839, 2.399, 12.299], [3.332, 4.182, 18.297], [0.934, 4.227, 20.481], [6.506, 5.976, 22.302], [1.042, 2.438, 16.317], [5.053, 0.65, 16.734], [4.882, 6.02, 18.698], [2.399, 4.228, 21.875], [4.509, 2.812, 15.038], [2.341, 9.457, 18.255], [0.926, 7.73, 20.488], [4.79, 9.444, 18.67], [0.924, 0.731, 20.488], [8.684, 7.893, 18.253], [2.395, 0.731, 21.878], [8.941, 9.48, 22.245], [7.262, 2.018, 15.126], [6.083, 9.422, 17.12], [3.69, 2.48, 22.25], [3.656, 4.226, 20.293], [6.191, 6.132, 17.121], [6.175, 7.731, 20.491], [1.254, 5.977, 22.301], [10.311, 9.48, 20.774], [5.066, 5.977, 20.778], [1.0, 6.174, 14.662], [7.825, 5.885, 18.427], [9.97, 2.353, 18.668], [8.897, 0.73, 20.287], [7.372, 7.78, 16.741], [4.784, 2.608, 18.507], [6.501, 9.479, 22.304], [2.144, 0.897, 16.362], [7.242, 4.272, 16.562], [1.248, 2.483, 22.303], [7.474, 2.225, 17.976], [2.712, 7.221, 14.195], [10.26, 6.971, 17.65], [3.694, 5.979, 22.246], [8.94, 2.474, 22.247], [2.329, 4.105, 16.13], [9.597, 1.528, 16.155], [1.077, 2.554, 14.111], [3.697, 5.41, 14.309], [8.381, 1.032, 15.308], [7.899, 10.379, 16.202], [0.739, 3.059, 12.699], [3.223, 9.048, 13.395], [7.411, 4.78, 15.102], [0.476, 6.04, 13.193], [6.202, 5.822, 15.008]]}, "run_times": ["melt and quench of 2 cells with the learned potential PET-MAD, 64 runs (155 atoms): 3,953 to 5,178 s each on 4 vCPUs (AMD EPYC).", "r²SCAN relaxation, 128 runs (155 atoms): 99 to 904 s each on 16 vCPUs (AMD EPYC, Intel Xeon).", "HSE06 single point, 3 runs (155 atoms): 358 to 512 s each on 16 vCPUs (AMD EPYC)."]}